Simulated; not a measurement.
{"formula": "Na2FeCl4", "space_group": "Pbam", "property": "electric field gradients and quadrupole couplings", "method": {"name": "r²SCAN+U (U = 2.5 eV on Fe)", "program": "dft", "known_error": "In our tests on 74 crystals, none a known magnet or with a U, 83 quadrupole couplings lay typically 10% from the measured ones, but small ones can be far off, and in four salts with nearly degenerate d orbitals Fe's Mössbauer splittings were mostly 1.6 to 3 times too large."}, "notes": ["The gradients are for atoms at rest. Vzz is the tensor's principal value of largest size. A coupling is the size of eQVzz/h, for the isotope's tabulated quadrupole moment Q (Stone, IAEA, INDC(NDS)-0833, 2021). A site's number counts its element's sites in the structure's order.", "The gradients are those of the magnetic state, whose order, uneven filling of the orbitals or slight distortion can give a site a gradient or an asymmetry that the structure's symmetry forbids. Where it makes a site's atoms differ, the largest is given. An NQR line leaves out the hyperfine field of that order, which would split it.", "The remaining notes are on the crystal's structure and ground state.", "In our tests on five chlorides and bromides, the gap in r²SCAN with a U was up to 1.5 eV too narrow.", "r²SCAN+U can choose the wrong magnetic order, or give one to a crystal that really has none."], "caution": "The crystal's structure or ground state is in some doubt; see the notes after the results.", "structure": {"cell": {"a": 6.878, "b": 11.706, "c": 3.827}, "sites": [["Na", "4g", 0.0847, 0.3215, 0], ["Fe", "2b", 0, 0, 0.5], ["Cl", "4g", 0.2357, 0.0459, 0], ["Cl", "4h", 0.1209, 0.805, 0.5]], "relaxed_in": "r²SCAN+U (U = 2.5 eV on Fe)", "starting_structure": "a calculated one from the Materials Project"}, "values": {"sites": {"Na": {"Vzz_1e21_V_per_m2": -0.45, "asymmetry": 0.5, "isotope": "23Na", "quadrupole_coupling_size_MHz": 1.14, "highest_NQR_line_MHz": 0.595}, "Fe": {"Vzz_1e21_V_per_m2": 17.3, "asymmetry": 0.09}, "Cl1": {"Vzz_1e21_V_per_m2": -4.71, "asymmetry": 0.48, "Vzz_axis": "at 89° to its shortest bond (to Fe)", "isotope": "35Cl", "quadrupole_coupling_size_MHz": 9.3, "highest_NQR_line_MHz": 4.82}, "Cl2": {"Vzz_1e21_V_per_m2": 5.19, "asymmetry": 0.13, "Vzz_axis": "towards a neighbouring Fe", "isotope": "35Cl", "quadrupole_coupling_size_MHz": 10.3, "highest_NQR_line_MHz": 5.14}}}, "ground_state": {"method": "r²SCAN+U", "program": "dft", "energy_above_hull_meV_per_atom": 4, "magnetic_order": "antiferromagnetic"}, "notes_on_the_results": {"notes": ["By Löwdin's projections, Cl1's p orbital along the axis of Vzz holds 1.94 electrons, and the two across it 1.88 each on average; Cl2's p orbital along the axis of Vzz holds 1.85 electrons, and the two across it 1.93 each on average. These counts move charge from anions to cations, so they compare only between sites with like neighbours, and to about 0.03 electron. In our tests an imbalance of under 0.2 electron followed the gradient poorly.", "The remaining notes are on the crystal's structure and ground state.", "The electrons with a U may settle in several states, and this is the lowest that a search found in this cell."]}, "run_times": {"this_property": ["r²SCAN+U single point with electric field gradients (14 atoms, 120 k-points, spin-polarised): 22 s on 16 vCPUs (Intel Xeon).", "r²SCAN+U single point (14 atoms, 120 k-points, spin-polarised): 41 s on 16 vCPUs (Intel Xeon).", "Together these used 17 vCPU-minutes."]}}